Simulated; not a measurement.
{"formula": "Sr2CoCmO6", "space_group": "P-1", "property": "magnetic ground state among collinear orders", "method": {"name": "r²SCAN+U (U = 2.3 eV on Co)", "program": "dft", "known_error": "On oxides and halides with a U in our tests, it told rightly whether a magnet has a net moment or is an antiferromagnet in 158 of 184, missed measured ordered moments by 0.3 μB on average, and gave an order to 10 of 11 that really have none."}, "notes": ["The moments are spins alone, and a site's is that within a sphere whose radius is about 0.4 of its atom's shortest bond.", "A label such as O1 counts that element's sites, in the structure's order.", "The values with spin–orbit coupling rest on a further run, with no atom moved and the spins started along c. All the others leave it out.", "Nearly all the compounds of Cm from which the hull is built are copies of like elements' compounds, so a missing competing phase is likelier than usual.", "In our tests on oxides, the gap in r²SCAN with a U missed measured ones by 0.5 eV on average, and was about as often too wide as too narrow.", "With a U, an order of the d orbitals can distort a crystal far more than it really does."], "caution": "Some of these results are doubtful; see the notes after them.", "structure": {"cell": {"a": 5.612, "b": 5.721, "c": 5.791, "alpha": 91.28, "beta": 118.84, "gamma": 118.61}, "sites": [["Sr", "2i", 0.4886, 0.7479, 0.2345], ["Co", "1a", 0, 0, 0], ["Cm", "1g", 0, 0.5, 0.5], ["O", "2i", 0.0574, 0.2915, 0.7949], ["O", "2i", 0.0928, 0.831, 0.8126], ["O", "2i", 0.4973, 0.2655, 0.3181]], "relaxed_in": "r²SCAN+U (U = 2.3 eV on Co)", "starting_structure": "a guess, made by putting other elements into another crystal's structure, with its cell estimated from like compounds, by learned potentials and a fit to DFT's volumes"}, "values": {"magnetic_order": "antiferromagnetic", "kind_of_order_is_decided_in_this_method": false, "net_moment_μB_per_formula_unit": 0.0, "site_moments_μB": {"Co": [2.74, -2.74], "Cm": [5.15, -5.15], "O1": [0.09, -0.09], "O3": [0.09, -0.09], "O2": [0.15, -0.15]}, "with_spin_orbit": {"sizes_of_spin_moments_μB": {"Co": 2.75, "Cm": 4.89}}, "without_it_on_the_same_k_points": {"sizes_of_spin_moments_μB": {"Co": 2.74, "Cm": 5.15}}}, "ground_state": {"method": "r²SCAN+U", "program": "dft", "energy_above_hull_meV_per_atom": 38}, "notes_on_the_results": {"notes": ["By their coarse meshes of k-points, the list's energies can be several meV off.", "The crystal's relaxation began in space group Fm-3m with 10 atoms in the primitive cell, and didn't keep that symmetry.", "One compound that might be among its lowest competing phases, Co₃Cm₄O₁₀ (structure by analogy, space group P2_1/c, with 68 atoms in its primitive cell), went uncalculated, so the energy above the hull may be too low.", "The magnetic order is undecided, since the states that were compared may fill their orbitals differently. The values are for the one that ends lowest. Spins are opposed in all of the Cm–Co pairs at 4.02 Å and in none at 4.08 Å. The spins form alternating (−1 1 1) layers, 4.0 Å apart. In the usual cubic axes of the undistorted crystal, they are (100) layers. The pairs that O bridges at over 140° are Cm–O–Co at 4.02 Å (158°), all opposed; and Cm–O–Co at 4.08 Å (157°) and 4.12 Å (165°), all parallel.", "This is the lowest state found from 18 collinear starts. The list's distances and energies, per Co or Cm atom, are from rougher runs with fewer k-points, on one structure from earlier in the search, far from the final one. With the two compared states relaxed and with the full k-points, this state lies 40 meV per Co or Cm atom below parallel spins. The list leaves out further states, from +213 up. In the list, the states at 0, +89 and +442 are metals.", "This order ends lower than in the list, after a relaxation that strains the crystal by up to 2.6% and shifts atoms by up to 0.42 Å.", "This order drops a symmetry axis through the Co ions, whose partly filled d level can then take a filling of its orbitals that parallel spins may have missed. So its difference from parallel spins may not be a coupling of the spins, and the order is in doubt.", "Parallel spins gain 10.7 meV per Co or Cm atom when they are relaxed from the opposed order's symmetrised structure, with the net moment held at 9 μB in the primitive cell, instead of the 7.0 that they had reached freely. That shifts atoms by up to 0.42 Å, and the gain includes any tilts or other moves that come with it. The comparison of the orders is with that state.", "The electrons with a U may settle in several states, and this is the lowest that a search found in this cell. The orbitals with a U have less symmetry than the starting structure, and the atoms were free to follow. A run that starts from free atoms' orbitals, with high parallel spins, ends instead in a metal. Before DFT's relaxation, which may have begun from a structure that a learned potential had relaxed, that lies 31 meV per atom above the lowest state that a search of the orbitals finds."]}}